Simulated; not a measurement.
{"formula": "SmAgS2", "space_group": "P4_32_12", "property": "relaxed structure and formation energy", "method": {"name": "r²SCAN", "program": "our DFT code", "known_error": "On compounds of trivalent lanthanides with 4f in the core in our tests, it missed measured volumes by 1.5% and five formation enthalpies by 0.1 eV per atom on average. Its competing phases and elements may have used any of our builds. Put on one zero, their energies agreed within 0.13 meV per atom in nine of ten, but about one magnetic run in fifty ended in another state."}, "notes": ["The hull is built from a list of measured and predicted phases of these elements, in the same method. Most of those were relaxed by a learned potential and then loosely by DFT, which in a few left the potential's cell as it was.", "A label such as S1 counts that element's sites, in the structure's order.", "The formation energy is relative to fcc Ag, rhombohedral Sm and orthorhombic S₈.", "Sm is calculated as trivalent, with its 4f electrons held in the core, so their moment and levels are left out. Its PAW file is pslibrary's, regenerated with an added f projector that was set by agreement with VASP.", "Holding 4f in the core leaves false steps in formation energy from one lanthanide to the next. The energy above the hull mostly cancels these steps. A frozen 4f shell overstates the lanthanides' contraction. In our r²SCAN tests against measured cells, insulators' volumes were typically 2% too large with Pr or Nd and 1 to 2% too small with Dy to Tm, against 0.5% too large with Y, La or Lu. Sm's empty 4f level may really lie below the conduction band, and narrow the gap.", "r²SCAN puts Cu's and Ag's filled d levels too high, so such a compound's gap is typically 0.6 to 1.1 eV too narrow, and can close."], "structure": {"cell": {"a": 7.769, "c": 12.74}, "sites": [["Ag", "8b", 0.0169, 0.258, 0.3054], ["Sm", "8b", 0.001, 0.2499, 0.8724], ["S", "8b", 0.0259, 0.2248, 0.6518], ["S", "8b", 0.0328, 0.2825, 0.0929]], "relaxed_in": "r²SCAN", "before_relaxation": {"source": "a calculated one from the Materials Project", "space_group": "P2_1", "cell": {"a": 7.767, "b": 7.763, "c": 13.123, "beta": 90.12}, "sites": [["Ag", "2a", 0.0016, 0, 0.2985], ["Ag", "2a", 0.2414, 0.7502, 0.9585], ["Ag", "2a", 0.2552, 0.2512, 0.4562], ["Ag", "2a", 0.4971, 0.0026, 0.8108], ["Sm", "2a", 0.0034, 0.9977, 0.7531], ["Sm", "2a", 0.2457, 0.7543, 0.4961], ["Sm", "2a", 0.253, 0.2523, 0.9966], ["Sm", "2a", 0.497, 0.0064, 0.2532], ["S", "2a", 0.0246, 0.9773, 0.9692], ["S", "2a", 0.0309, 0.4724, 0.4617], ["S", "2a", 0.2219, 0.722, 0.7112], ["S", "2a", 0.222, 0.7773, 0.2804], ["S", "2a", 0.2781, 0.2823, 0.2112], ["S", "2a", 0.2794, 0.2262, 0.7816], ["S", "2a", 0.4701, 0.533, 0.9627], ["S", "2a", 0.4766, 0.0284, 0.4685]]}}, "values": {"formation_energy_eV_per_atom": -1.544, "energy_above_hull_meV_per_atom": 4, "band_gap_eV": 2.13, "gap_is_direct": false, "least_direct_gap_eV": 2.17, "density_g_per_cm3": 5.57, "volume_Å3_per_atom": 24.03, "magnetic_order_without_4f_moments": "none", "dimensions_of_bonding": 3, "is_polar": false, "nearest_neighbours_Å": {"Ag–S": 2.48, "Sm–S": 2.79}, "neighbours": {"Ag": "5 S (3 at 2.48 to 2.72 and 2 at 3.14 to 3.49 Å), 1 Ag at 3.33 Å and 1 Sm at 3.52 Å", "Sm": "6 S at 2.79 to 2.83 Å and 1 Ag at 3.52 Å [SmS₆ octahedron, angles 80 to 104°]", "S1": "2 Ag at 2.48 and 3.14 Å and 3 Sm (2 at 2.79 and 1 at 2.82 Å)", "S2": "2 Ag at 2.49 and 2.72 Å and 3 Sm (1 at 2.79, 1 at 2.80 and 1 at 2.83 Å)"}, "lowest_mixture_of_other_formulas": [{"formula": "Sm2S3", "space_group": "Pnma", "share_of_atoms": 0.625, "formation_energy_eV_per_atom": -2.403, "structure_is_from": "the Materials Project"}, {"formula": "Ag2S", "space_group": "Cmcm", "share_of_atoms": 0.375, "formation_energy_eV_per_atom": -0.125, "structure_is_from": "the Materials Project"}], "energy_above_that_mixture_meV_per_atom": 4}, "notes_on_the_results": {"notes": ["DFT reaches this structure both by itself and after a learned potential has taken the relaxation's first steps. No distortion of lower symmetry was looked for, except any that an order of spins or orbitals brings, so the crystal may be unstable against one.", "The crystal's relaxation began in space group P2_1 with 32 atoms in the primitive cell, and ended within 0.03 Å of the higher symmetry of space group P4_32_12.", "Through its 5 S, Ag shares edges with 1 Ag and 6 Sm, and corners with 6 Ag (Ag–S–Ag 106 to 169°) and 3 Sm. Through its 6 S, Sm shares edges with 6 Ag and 4 Sm, and corners with 3 Ag and 4 Sm (Sm–S–Sm 158 to 162°).", "Another structure of this formula, one built by analogy with a form of SmCuS₂, in space group P2_1/c, lies 3 meV per atom above the crystal, which counts as a tie, and its volume is about 11% smaller.", "The relaxed crystal is itself among the listed phases, one from the Materials Project, and the Materials Project or the COD lists a sample in that entry's space group, which needn't be the relaxed crystal's.", "No moments survive from a start with parallel spins.", "The band gap is indirect, from a point near k = (0, 0, 0.33) to Γ. At their nearest, the two edges' k-points lie 0.16 Å⁻¹ apart. The least direct gap lies at a point near k = (0, 0, 0.17). Here k is in the reciprocal axes of the conventional cell."]}, "run_times": {"relaxation_and_ground_state": ["The learned potential PET-OMat, first guess at the structure, which DFT may not use (32 atoms): 11 s on 4 vCPUs (AMD EPYC).", "Our DFT code, r²SCAN single point, 2 runs (32 atoms, 18 k-points, spin-polarised): 19 to 21 s each on 16 vCPUs (AMD EPYC).", "Our DFT code, r²SCAN relaxation, 3 runs (32 atoms): from 22 s (8 k-points, 6 steps) to 46 s (18 k-points, 9 steps) on 16 vCPUs (AMD EPYC), summing to 1.9 min.", "Our DFT code, r²SCAN single point with band energies, 3 runs (32 atoms, 18 k-points): from 20 s (bands at 10 k-points) to 30 s (bands at 26 k-points) on 16 vCPUs (AMD EPYC), summing to 72 s.", "Together these used 60 vCPU-minutes."]}}